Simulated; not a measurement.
{"formula": "ScNi9Al2", "space_group": "P4/mmm", "property": "plasma frequency and Fermi velocity", "method": {"name": "r²SCAN", "program": "The DFT code and BoltzTraP2 26.3.1", "known_error": "In our tests on 28 metals, its plasma frequencies missed the measured ones by 13% in the median and were mostly too high, most of all in the magnets Fe and FeSn, at 1.7 and 2.6 times the measured."}, "notes": ["BoltzTraP2 interpolated the bands from 164 irreducible k-points. The sums over the Fermi surface are at 300 K, without spin–orbit coupling. The plasma frequency is Drude's, unscreened. All electrons are taken to have one mean free path λ, which isn't calculated. Correlations that make electrons heavier are left out.", "These are the figures of the magnetic order that is given, and can change much with that order."], "caution": "The crystal's structure or ground state is in some doubt; see the notes after the results.", "structure": {"cell": {"a": 3.591, "c": 10.629}, "sites": [["Sc", "1a", 0, 0, 0], ["Ni", "1c", 0.5, 0.5, 0], ["Ni", "2e", 0, 0.5, 0.5], ["Ni", "2h", 0.5, 0.5, 0.3384], ["Ni", "4i", 0, 0.5, 0.1784], ["Al", "2g", 0, 0, 0.3388]], "relaxed_in": "r²SCAN", "starting_structure": "a calculated one from the Alexandria database"}, "values": {"plasma_frequency_eV": 3.22, "rms_fermi_velocity_1e5_m_per_s": 2.79, "resistivity_times_mean_free_path_1e-16_ohm_m2": 16.0, "lowest_plasma_frequency_eV": 2.8, "highest_plasma_frequency_eV": 3.42, "resistivity_times_mean_free_path_along_best_axis_1e-16_ohm_m2": 14.1, "resistivity_times_mean_free_path_along_worst_axis_1e-16_ohm_m2": 21.6, "spin_polarisation_of_current_percent": 10}, "ground_state": {"method": "r²SCAN", "program": "dft", "energy_above_hull_meV_per_atom": 12, "magnetic_order": "ferromagnetic"}, "notes_on_the_results": {"notes": ["The plasma frequency is 3.42 eV in the ab plane and 2.80 along c, with a root mean square of 3.22.", "The resistivity times λ is 14.1 × 10⁻¹⁶ Ω m² in the ab plane and 21.6 along c, with a harmonic mean of 16.0.", "The mean plasma frequency is 2.39 eV for the majority spin and 2.17 eV for the minority spin, which add in squares. In these sums the two spins have 0.09 and 0.49 states per eV and atom, with root-mean-square velocities of 5.19 and 2.04 × 10⁵ m/s. With one relaxation time, the current's spin polarisation is 10%, in favour of the majority spin.", "The remaining notes are on the crystal's structure and ground state.", "DFT often gives a metal weak moments that the real one lacks, so this one's may not be real."]}, "run_times": {"this_property": ["r²SCAN single point with band energies, 3 runs (12 atoms, 600 k-points, spin-polarised): from 16 s (bands at 60 k-points) to 37 s (bands at 320 k-points) on 16 vCPUs (AMD EPYC), summing to 73 s.", "BoltzTraP2, band interpolation and Boltzmann transport, 2 runs (12 atoms): 9 s (20 bands, 60 irreducible k-points) and 9 s (22 bands, 164 irreducible k-points) on 4 vCPUs (Intel Xeon).", "Together these used 21 vCPU-minutes."]}}